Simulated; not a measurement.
{"material": "amorphous Sb₂₈Ge₁₉Te₃₂Se₂₁", "nominal_atomic_percent": {"Ge": 19.0, "Sb": 28.0, "Se": 21.0, "Te": 32.0}, "how_its_cells_were_made": "A learned potential (a NEP) cooled 6 melts of about 100 atoms (starting temperature 1200 K) at 0.7 K/ps, under 0.3 GPa, and another, PET-MAD, annealed them. VASP, in r²SCAN+rVV10 without spin, then relaxed each glass's atoms and volume at 0 K. The melts were cooled under a load, which was chosen to bring six trial glasses near their measured densities. So fast a quench leaves more disorder than a real glass has, and the composition may really crystallise or unmix.", "remarks": ["Some of these results are doubtful; see the notes after them."], "cell": "Number 1 of 5. One cell's values scatter about the glass's.", "atoms_in_the_cell": {"Ge": 19, "Sb": 28, "Se": 21, "Te": 32}, "structure": {"method": "A learned potential's quench, last relaxed in r²SCAN+rVV10 by our DFT code.", "cubic_cell_side_angstrom": 14.742, "positions_angstrom": {"Ge": [[0.82, 12.64, 5.01], [8.1, 13.35, 9.21], [7.98, 8.77, 7.45], [5.63, 3.84, 11.75], [10.51, 11.4, 8.2], [3.91, 14.01, 5.31], [8.24, 9.39, 4.97], [3.36, 3.18, 11.03], [2.78, 1.63, 5.77], [1.33, 12.07, 7.61], [14.2, 10.71, 11.92], [13.29, 13.12, 11.63], [0.27, 14.69, 12.39], [4.81, 4.44, 7.9], [1.77, 14.28, 10.45], [10.5, 9.84, 4.08], [11.88, 11.77, 4.88], [1.45, 7.35, 3.63], [4.2, 10.18, 5.1]], "Sb": [[10.76, 6.02, 6.22], [6.67, 8.47, 1.59], [8.19, 13.23, 14.58], [12.91, 10.8, 0.41], [14.11, 2.55, 12.32], [1.84, 10.97, 13.24], [1.5, 3.14, 2.11], [1.99, 7.1, 7.65], [9.1, 1.2, 6.8], [1.05, 6.85, 14.47], [10.25, 10.96, 1.64], [5.09, 6.18, 5.39], [10.05, 3.66, 10.56], [13.43, 13.75, 1.82], [9.36, 5.68, 1.86], [12.12, 2.7, 2.99], [4.8, 14.34, 12.88], [11.38, 6.16, 13.51], [5.02, 5.98, 13.3], [8.02, 11.01, 12.62], [12.51, 0.22, 9.61], [7.12, 2.83, 14.05], [14.26, 4.57, 3.8], [5.36, 0.49, 1.98], [13.56, 9.16, 7.79], [6.0, 8.7, 11.06], [12.92, 1.12, 5.34], [6.76, 2.27, 5.31]], "Se": [[2.58, 5.44, 1.32], [7.83, 0.96, 9.02], [8.34, 6.34, 7.08], [12.42, 12.41, 7.15], [3.87, 0.81, 10.48], [6.47, 4.64, 9.64], [14.23, 2.26, 9.77], [4.57, 1.86, 14.39], [5.68, 12.91, 0.59], [0.85, 14.44, 8.26], [7.76, 7.33, 3.73], [13.98, 11.15, 3.93], [10.2, 12.67, 10.2], [4.94, 1.97, 7.17], [2.63, 4.04, 8.95], [3.61, 2.82, 3.7], [12.55, 9.31, 13.06], [1.77, 3.62, 12.73], [5.64, 10.11, 13.25], [2.55, 5.48, 5.68], [0.19, 0.09, 3.91]], "Te": [[6.62, 5.23, 1.39], [11.04, 13.9, 3.53], [6.52, 14.24, 4.7], [2.6, 11.8, 10.6], [11.95, 7.75, 4.16], [13.51, 1.51, 0.7], [2.93, 12.33, 3.39], [0.09, 8.77, 10.27], [4.07, 8.0, 3.27], [0.78, 9.09, 1.41], [1.56, 9.24, 5.76], [11.65, 13.07, 13.72], [13.5, 5.33, 0.44], [12.3, 5.34, 10.96], [7.61, 6.78, 12.47], [14.7, 3.18, 6.2], [8.41, 12.2, 6.85], [10.22, 3.72, 14.5], [7.99, 1.42, 1.83], [9.75, 4.13, 4.31], [10.89, 8.9, 8.81], [4.07, 12.33, 7.34], [6.87, 10.92, 3.32], [3.53, 7.45, 11.3], [11.05, 1.31, 11.81], [6.23, 12.26, 10.61], [7.58, 0.35, 12.44], [9.18, 8.87, 0.09], [1.62, 13.59, 14.36], [5.27, 8.38, 7.21], [10.95, 3.09, 7.9], [14.0, 6.36, 7.6]]}}, "density": {"method": "The volume that VASP's r²SCAN+rVV10 gave after the learned potential's quench.", "known_error": "It was about 4% under the measured density in 32 chalcogenide glasses and films.", "g_per_cm3": 5.46}, "thermal_conductivity": {"method": "Calculated by the harmonic theory of Allen and Feldman, in r²SCAN+rVV10 without spin, by our plane-wave PAW DFT code. That relaxed the cell's atoms again at its volume, to 0.003 eV/Å, and found its force constants by perturbation theory, at 300 eV and Γ. They were interpolated to 4×4×4 wavevectors, with the long-ranged forces of the Born charges. A mode's diffusivity sums its couplings to the others by the heat flux, and we gave that sum's delta function a Gaussian's standard deviation of 0.31 meV, which is four spacings of the lower half of the modes. The modes have Bose–Einstein statistics, and the structure is frozen at every temperature. Anharmonicity, the long free paths of sound waves, any electrons' heat and a film's interfaces are left out.", "known_error": "It usually reads low, and it failed its check on changes. For about 35 chalcogenide glasses and films at room temperature, it gave a median of about 0.75 of the measured value, and 0.6 to 1.15 for eight in ten. Most bulk selenides read about 0.7, as did Ge₂Sb₂Te₅, the best-measured film, while one laboratory's films and two Te-rich glasses mostly read high. It followed the changes among bulk Ge–Ga–Se glasses, but among like tellurides it did worse than assuming none. Other temperatures are unchecked, and many such glasses soften or crystallise below 600 K.", "at_300_k_w_per_m_k": 0.155, "along_x_y_and_z_at_300_k_w_per_m_k": [0.153, 0.162, 0.151], "by_temperature_w_per_m_k": {"100 K": 0.145, "150 K": 0.151, "200 K": 0.153, "250 K": 0.155, "300 K": 0.155, "400 K": 0.156, "500 K": 0.156, "600 K": 0.157}}, "dielectric_response": {"method": "Perturbation theory in r²SCAN+rVV10 by our DFT code, on one shifted k-point, with the ions' part from the harmonic modes at Γ. One soft mode can dominate that part in a cell.", "known_error": "These weren't checked against measurements, and defect levels in a quenched cell's gap can inflate them. In 99 chalcogenide cells the electronic constant was a median 6% above that of a method in VASP, and the static one 9%. In this cell, the program warned that the k-points may be too few for this response.", "electronic_dielectric_constant": 15.6, "static_dielectric_constant": 34.2, "mean_born_charges_e": {"Ge": 1.97, "Sb": 2.74, "Se": -2.31, "Te": -2.05}}, "notes_on_the_results": {"remarks": ["1 of the 6 melts ended with crystallites or stacked layers, and is left out."]}, "run_times": ["r²SCAN+rVV10 relaxation, perturbation theory with a field and Allen–Feldman sums in our DFT code (100 atoms): 1,210 s on 16 vCPUs (AMD EPYC)."]}